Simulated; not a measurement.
{"formula": "Ti3Ni4Zn", "space_group": "R-3m", "property": "electric field gradients and quadrupole couplings", "method": {"name": "r²SCAN", "program": "our DFT code", "known_error": "In our tests on 74 crystals, 83 quadrupole couplings of various elements lay typically 10% from the measured ones, and within 25% four times in five, though small ones can be far off."}, "notes": ["The gradients are for atoms at rest. Vzz is the tensor's principal value of largest size. A coupling is the size of eQVzz/h, for the isotope's tabulated quadrupole moment Q (Stone, IAEA, INDC(NDS)-0833, 2021). A site's number counts its element's sites in the structure's order."], "caution": "Some of these results are doubtful; see the notes after them.", "structure": {"cell": {"a": 4.17, "c": 20.576}, "sites": [["Ti", "3a", 0, 0, 0], ["Ti", "6c", 0, 0, 0.2442], ["Ni", "6c", 0, 0, 0.1205], ["Ni", "6c", 0, 0, 0.3676], ["Zn", "3b", 0, 0, 0.5]], "relaxed_in": "r²SCAN", "starting_structure": "a calculated one from the Alexandria database"}, "values": {"sites": {"Ti1": {"Vzz_1e21_V_per_m2": 0.31, "asymmetry": 0.0, "isotope": "49Ti", "quadrupole_coupling_size_MHz": 1.87, "highest_NQR_line_MHz": 0.4}, "Ti2": {"Vzz_1e21_V_per_m2": -0.36, "asymmetry": 0.0, "isotope": "49Ti", "quadrupole_coupling_size_MHz": 2.14, "highest_NQR_line_MHz": 0.458}, "Ni1": {"Vzz_1e21_V_per_m2": 0.94, "asymmetry": 0.0, "isotope": "61Ni", "quadrupole_coupling_size_MHz": 3.68, "highest_NQR_line_MHz": 1.84}, "Ni2": {"Vzz_1e21_V_per_m2": 0.96, "asymmetry": 0.0, "isotope": "61Ni", "quadrupole_coupling_size_MHz": 3.77, "highest_NQR_line_MHz": 1.88}, "Zn": {"Vzz_1e21_V_per_m2": 1.54, "asymmetry": 0.0, "Vzz_axis": "along c (towards a neighbouring Ni)", "isotope": "67Zn", "quadrupole_coupling_size_MHz": 4.54, "highest_NQR_line_MHz": 1.36}}}, "ground_state": {"method": "r²SCAN", "program": "our DFT code", "energy_above_hull_meV_per_atom": 30, "magnetic_order": "none"}, "notes_on_the_results": {"notes": ["The gradient at Ni1 and Ni2 is less sure than the known error says. In our repeats of gradients over 0.3 × 10²¹ V/m² that passed our other checks, our DFT code's and VASP's sizes differed by over a quarter at 17 of 48 sites of Ni and 12 of 44 of Ir, against 4% of all others.", "At Ti1, Ti2, Ni1 and Ni2, a coarser mesh of k-points may change the gradient by up to a quarter, or by 0.04 × 10²¹ V/m² where it is small."]}, "run_times": {"this_property": ["Our DFT code, r²SCAN single point with electric field gradients, 2 runs (8 atoms): 14 s (2,048 k-points) and 28 s (4,000 k-points) on 16 vCPUs (AMD EPYC)."]}}